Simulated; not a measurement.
{"formula": "WNiPd", "space_group": "Cmcm", "property": "plasma frequency and Fermi velocity", "method": {"name": "r²SCAN", "program": "The DFT code and BoltzTraP2 26.3.1", "known_error": "In our tests on 28 metals, its plasma frequencies missed the measured ones by 13% in the median and were mostly too high, most of all in the magnets Fe and FeSn, at 1.7 and 2.6 times the measured."}, "notes": ["BoltzTraP2 interpolated the bands from 399 irreducible k-points. The sums over the Fermi surface are at 300 K, without spin–orbit coupling. The plasma frequency is Drude's, unscreened. All electrons are taken to have one mean free path λ, which isn't calculated. Correlations that make electrons heavier are left out."], "structure": {"cell": {"a": 2.69, "b": 13.946, "c": 4.307}, "sites": [["W", "4c", 0, 0.1048, 0.25], ["Ni", "4c", 0, 0.4512, 0.25], ["Pd", "4c", 0, 0.7852, 0.25]], "relaxed_in": "r²SCAN", "starting_structure": "a calculated one from the Alexandria database"}, "values": {"plasma_frequency_eV": 5.49, "rms_fermi_velocity_1e5_m_per_s": 5.08, "resistivity_times_mean_free_path_1e-16_ohm_m2": 8.93, "lowest_plasma_frequency_eV": 3.67, "highest_plasma_frequency_eV": 7.43, "resistivity_times_mean_free_path_along_best_axis_1e-16_ohm_m2": 5.39, "resistivity_times_mean_free_path_along_worst_axis_1e-16_ohm_m2": 16.8}, "ground_state": {"method": "r²SCAN", "program": "dft", "energy_above_hull_meV_per_atom": 52, "magnetic_order": "none"}, "notes_on_the_results": {"notes": ["The plasma frequency is 7.43 eV along a, 4.67 along b and 3.67 along c, with a root mean square of 5.49. On their own k-mesh, these sums have 0.60 states per eV and atom at the Fermi level.", "The resistivity times λ is 5.39 × 10⁻¹⁶ Ω m² along a, 11.0 along b and 16.8 along c, with a harmonic mean of 8.93."]}, "run_times": {"this_property": ["r²SCAN single point with band energies, 2 runs (6 atoms, 560 k-points): 10 s (bands at 170 k-points) and 24 s (bands at 320 k-points) on 4 vCPUs (AMD EPYC).", "r²SCAN single point with band energies (6 atoms, 560 k-points, bands at 399 k-points): 6 s on 16 vCPUs (AMD EPYC).", "BoltzTraP2, band interpolation and Boltzmann transport, 2 runs (6 atoms, 5 bands): 7 s (170 irreducible k-points) and 7 s (399 irreducible k-points) on 4 vCPUs (AMD EPYC).", "Together these used 4.8 vCPU-minutes."]}}